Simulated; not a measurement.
{"formula": "CdS", "space_group": "R3m", "property": "second-order optical susceptibility", "method": {"name": "r²SCAN perturbation theory to third order, for the electrons at low frequency with the ions held, on the structure from r²SCAN+rVV10", "program": "The DFT code, with our own scripts for the figures over directions", "known_error": "In our tests on 17 crystals with gaps over 1.5 eV in r²SCAN, a main entry was typically 15% from the one measured with infrared light and at worst 3 times it, in NaNO₂, and small entries were far rougher."}, "notes": ["The response has local fields but no excitons, and keeps r²SCAN's own gap, which is about 1.6 eV on its k-mesh, though a mesh can miss the band edges.", "d is half of χ⁽²⁾, in Voigt's notation with x along a and z along c. Symmetry, and Kleinman's at low frequency, gives the entries that aren't listed, and all change sign in the inverted crystal.", "A powder's d is Kurtz and Perry's root mean square over orientations, which ignores phase matching. The largest d is a size, without its sign.", "Miller's ratio is the powder's d over the cube of the mean linear susceptibility.", "The remaining notes are on the crystal's structure and ground state.", "The gap in r²SCAN+rVV10 is typically 20 to 30% too narrow, by our tests."], "values": {"powder_d_pm_per_V": 9.3, "largest_d_with_pump_and_harmonic_polarised_alike_pm_per_V": 14.8, "light_polarised_for_that_d": "along c", "d_pm_per_V": {"d33": 14.8, "d31": -7.69, "d22": -6.2}, "refractive_indices_for_light_polarised": {"across c": 2.33, "along c": 2.337}, "miller_ratio_pm_per_V": 0.106}, "measured": ["Measured on CdS (P63mc): refractive index 2.304 (at 1400 nm, in the basal plane, 295 K).", "Measured on CdS (greenockite, P63mc): refractive index 2.529 (at 589 nm, along c).", "Measured on CdS (P63mc): refractive index 2.5 (at 589.3 nm, in the basal plane).", "Measured on CdS (phase not stated): refractive index 2.51 (single crystal, at 619.9 nm, along c, uniaxial (hexagonal) crystal).", "Measured on CdS (greenockite, P63mc): refractive index 2.506 (at 589 nm, in the basal plane, 293 K).", "Measured on CdS (hexagonal, point group 6mm, P63mc): refractive index 2.519 (single crystal, at 589 nm, along c)."], "structure": {"cell": {"a": 4.14, "c": 40.48}, "sites": [["Cd", "3a", 0, 0, 0], ["Cd", "3a", 0, 0, 0.1667], ["Cd", "3a", 0, 0, 0.4167], ["Cd", "3a", 0, 0, 0.5833], ["S", "3a", 0, 0, 0.0626], ["S", "3a", 0, 0, 0.2293], ["S", "3a", 0, 0, 0.4794], ["S", "3a", 0, 0, 0.646]], "relaxed_in": "r²SCAN+rVV10", "starting_structure": "a calculated one from the Alexandria database"}, "ground_state": {"method": "r²SCAN+rVV10", "program": "dft", "energy_above_hull_meV_per_atom": 0, "magnetic_order": "none"}, "run_times": {"this_property": ["r²SCAN DFPT Raman tensors and χ⁽²⁾ with their ground state (8 atoms, 64 k-points, 432-point k-mesh for the density and further k-points of its own for the field's response): 4.0 min on 16 vCPUs (AMD EPYC)."]}}